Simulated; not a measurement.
{"formula": "Ag3Br2Cl2", "space_group": "P-1", "property": "orbital make-up of the electronic states", "method": {"name": "r²SCAN+rVV10, with Löwdin's projections of the states", "program": "our DFT code", "known_error": "In our tests on 61 crystals, our DFT code and VASP agreed within 0.05 eV on a centre and 1 point on a share nine times in ten, but another choice of orbitals often changes a share by 10 to 60% of itself, and typically moves a centre by 0.1 eV, or by 0.3 for an early metal's d and 0.7 for a metal's p."}, "notes": ["Our DFT code projects the states on free atoms' orbitals, made orthogonal by Löwdin's method, and our own script averages over energy, so counts and shares are approximate.", "A shell's centre is the mean energy of the middle 80% of its filled states, over all its element's atoms, and its marks are the means around their 10% and 90% points. Its count includes its share of the bonds, so a formally empty shell has one too.", "Energies are from the Fermi level, and states are counted down to −12 eV, or −17 for Br 4p and Cl 3p. A shell may have gaps between its marks, so its centre is a mean and needn't be a level. Weight in a distant band can pull a mark far out, and the centre too.", "Densities of states are of both spins, and are converged to about 5%, except beside narrow peaks and in dips. Those at the Fermi level are averaged over about 0.1 eV, so beside a steep edge they take in its tail.", "The rest of the states lies in shells that aren't named, such as most elements' outer s, or in no orbital, as between the atoms. Most metals' empty p shells aren't projected on, so their neighbours' counts and shares take in part of that weight.", "These states are calculated without spin–orbit coupling, which would split Br 4p."], "caution": "The crystal's structure or ground state is in some doubt; see the notes after the results.", "structure": {"cell": {"a": 3.971, "b": 6.511, "c": 6.64, "alpha": 99.48, "beta": 94.19, "gamma": 101.14}, "sites": [["Ag", "1a", 0, 0, 0], ["Ag", "2i", 0.2582, 0.4963, 0.7479], ["Br", "2i", 0.1315, 0.2395, 0.373], ["Cl", "2i", 0.3629, 0.7458, 0.1188]], "relaxed_in": "r²SCAN+rVV10", "starting_structure": "a calculated one from the Open Quantum Materials Database"}, "values": {"filled_shells": {"Ag 4d": {"electrons_per_atom": 9.8, "centre_eV": -2.85, "lower_mark_eV": -4.4, "upper_mark_eV": -1.3}, "Br 4p": {"electrons_per_atom": 5.4, "centre_eV": -2.58, "lower_mark_eV": -4.7, "upper_mark_eV": -0.6}, "Cl 3p": {"electrons_per_atom": 5.5, "centre_eV": -3.31, "lower_mark_eV": -5.0, "upper_mark_eV": -1.0}}, "states_at_the_fermi_level_per_eV_per_atom": 0.28, "mean_states_per_eV_per_atom_in_ranges_from_the_fermi_level": {"−1.5 to 0 eV": 0.84, "−0.3 to 0 eV": 0.36, "0 to 0.3 eV": 0.37, "0 to 1.5 eV": 0.095}, "shares_at_the_fermi_level_percent": {"Ag 4d": 39, "Br 4p": 36, "Cl 3p": 23, "the rest": 2}, "states_at_the_fermi_level_per_eV_per_atom_of_its_element": {"Ag 4d": 0.25, "Br 4p": 0.34, "Cl 3p": 0.22}}, "ground_state": {"method": "r²SCAN+rVV10", "program": "our DFT code", "energy_above_hull_meV_per_atom": 0, "magnetic_order": "none"}, "notes_on_the_results": {"notes": ["Within 1.5 eV of the Fermi level the density of states, per eV and atom and averaged over about 0.1 eV, is highest (1.24) at −0.60 eV. It stays above half of that from −1.08 to −0.28 eV. Within 1.5 eV of the Fermi level it is lowest (0.000) at +1.45 eV.", "The remaining notes are on the crystal's structure and ground state.", "By the formula's charges, there are holes on its Ag or its anions, which r²SCAN+rVV10 may spread too far. So the real crystal may have moments or a gap, as most other salts with such holes do in our calculations."]}, "run_times": {"this_property": ["Our DFT code, r²SCAN+rVV10 single point with density of states (7 atoms, 324 k-points, 1,870-point k-mesh for the density of states): 28 s on 16 vCPUs (AMD EPYC)."]}}